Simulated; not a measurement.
{"formula": "La6Co13Tl", "space_group": "I4/mcm", "property": "Bader charges", "method": {"name": "r²SCAN, with Bader's analysis of the density", "program": "our DFT code", "known_error": "In our tests on over 100 crystals, our DFT code's and VASP's mean charges of an element differed by 0.01 e in the median, and by about 0.3 e at most, in perchlorates, where our DFT code's match a calculation with all the electrons."}, "notes": ["Sites are numbered by element in the order of the structure's list, and are given only where an element's atoms differ by 0.05 e or more.", "A Bader charge is not an oxidation state: in a salt it's usually smaller, and in an alloy it also counts how the atoms share the space.", "Our own script averages the atoms' charges, and gives any maximum of the density on a bond between two like atoms of a non-metal or metalloid to those atoms.", "Electrons between the atoms, as in an electride, count as an atom's unless the density has a maximum there.", "The values leave out spin–orbit coupling.", "The remaining notes are on the crystal's structure and ground state.", "r²SCAN puts the magnetic metals Cr, Fe and Co too low in energy beside many of their compounds, so one that has been made can seem unstable, most of all where that element is among its competing phases.", "r²SCAN can give a metal moments that are too large, or that the real one lacks, and can choose the wrong order."], "values": {"mean_charges_e": {"La": 1.05, "Co": -0.33, "Tl": -2.01}, "charges_of_unlike_sites_e": {"La1": 1.24, "La2": 0.96, "Co1": -0.15, "Co2": -0.16, "Co3": -0.57, "Co4": -0.31}, "mean_basin_volumes_Å3": {"La": 26.5, "Co": 13.9, "Tl": 41.4}}, "structure": {"cell": {"a": 7.926, "c": 24.272}, "sites": [["La", "8f", 0, 0, 0.1033], ["La", "16l", 0.1581, 0.6581, 0.1824], ["Co", "4d", 0, 0.5, 0], ["Co", "16k", 0.0641, 0.2091, 0], ["Co", "16l", 0.112, 0.612, 0.4145], ["Co", "16l", 0.1794, 0.6794, 0.0544], ["Tl", "4a", 0, 0, 0.25]], "relaxed_in": "r²SCAN", "starting_structure": "a calculated one from the Materials Project"}, "ground_state": {"method": "r²SCAN", "program": "our DFT code", "energy_above_hull_meV_per_atom": 15, "magnetic_order": "ferromagnetic"}, "run_times": {"this_property": ["Our DFT code, r²SCAN single point with Bader charges (40 atoms, 128 k-points, spin-polarised): 4.7 min on 16 vCPUs (Intel Xeon)."]}}